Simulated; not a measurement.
{"formula": "Ca2IrPt3Si4", "space_group": "P-4m2", "property": "electric field gradients and quadrupole couplings", "method": {"name": "r²SCAN", "program": "dft", "known_error": "In our tests on 74 crystals, 83 quadrupole couplings of various elements lay typically 10% from the measured ones, and within 25% four times in five, though small ones can be far off."}, "notes": ["Spin–orbit coupling is left out, which can move the gradients at and beside Ir and Pt. In our tests it moved some heavy elements' by next to nothing, and Bi's in Bi₂Se₃ by over half."], "caution": "Some of these results are doubtful; see the notes after them.", "values": {"sites": null}, "structure": {"cell": {"a": 4.093, "c": 10.166}, "sites": [["Ca", "2g", 0, 0.5, 0.2534], ["Ir", "1a", 0, 0, 0], ["Pt", "1b", 0.5, 0.5, 0], ["Pt", "2g", 0, 0.5, 0.6298], ["Si", "1c", 0.5, 0.5, 0.5], ["Si", "1d", 0, 0, 0.5], ["Si", "2g", 0, 0.5, 0.8677]], "relaxed_in": "r²SCAN", "starting_structure": "a calculated one from the Alexandria database"}, "ground_state": {"method": "r²SCAN", "program": "dft", "energy_above_hull_meV_per_atom": 0, "magnetic_order": "none"}, "notes_on_the_results": {"notes": ["The gradients are for atoms at rest. Vzz is the tensor's principal value of largest size, in 10²¹ V/m², and η its asymmetry. C_Q is the size of eQVzz/h, for ¹⁹¹Ir, which has spin 3/2 and Q = +816 mb (Stone, IAEA, INDC(NDS)-0833, 2021). A site's number counts its element's sites in the structure's order. None is given as a value, since a gradient at Ir didn't settle.", "The gradient at Ir didn't settle, since its Vzz of about +0.46 changes by 0.29 on a coarser mesh of k-points.", "Vzz at other sites: Ca +1.32, Pt1 +8.54, Pt2 −6.86, Si1 −2.75, Si2 −2.82, Si3 −1.85.", "At another element's site that isn't called unsure, a coarser mesh of k-points may change the gradient by up to a quarter, or by 0.04 × 10²¹ V/m² where it is small."]}, "run_times": {"this_property": ["r²SCAN single point with electric field gradients, 2 runs (10 atoms, 800 eV cutoff): 40 s (1,152 k-points) and 58 s (2,312 k-points) on 16 vCPUs (AMD EPYC)."]}}